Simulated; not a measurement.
{"formula": "GeSiO4", "space_group": "I-4", "property": "dielectric response", "method": {"name": "r²SCAN perturbation theory, at 0 K", "program": "dft", "known_error": "In our tests against measurements, in r²SCAN, electronic permittivities of main-group and closed-shell compounds were typically 4% too high (65 crystals), and static ones under 20 were 4% off (85, mostly measured at room temperature)."}, "notes": ["The indices and the reflectance, at normal incidence, hold well below the gap and above the vibrations, and the polarisability is by Clausius and Mossotti's relation. A single permittivity is a mean over directions, and the single index and the reflectance follow from the mean electronic permittivity. The principal indices are listed lowest first, and the birefringence is their spread.", "Tensors have x along a and y in the plane of a and b, and a Born tensor is that of the atom at its site's listed position, with a row for each direction of the field.", "The listed frequencies are harmonic, at Γ and transverse, with each degenerate set given once. Stability away from Γ wasn't calculated.", "The static permittivity is for a cell that keeps its shape, so it leaves out any part from a piezoelectric strain.", "The remaining notes are on the crystal's structure and ground state.", "The gap in r²SCAN is typically 20 to 30% too narrow, by our tests."], "structure": {"cell": {"a": 4.965, "c": 7.439}, "sites": [["Ge", "2a", 0, 0, 0], ["Si", "2c", 0, 0.5, 0.25], ["O", "8g", 0.1288, 0.2606, 0.1294]], "relaxed_in": "r²SCAN", "starting_structure": "a calculated one from the Alexandria database"}, "values": {"static_permittivity": 4.31, "electronic_permittivity": 2.37, "ionic_permittivity": 1.94, "refractive_index": 1.54, "principal_refractive_indices": [1.537, 1.537, 1.546], "birefringence": 0.009, "reflectance_below_the_gap": 0.045, "electronic_polarisability_Å3_per_formula_unit": 6.87, "static_permittivity_tensor": [[4.15, 0, 0], [0, 4.15, 0], [0, 0, 4.63]], "electronic_permittivity_tensor": [[2.36, 0, 0], [0, 2.36, 0], [0, 0, 2.39]], "born_charges_e": [{"site": "Ge", "mean": 3.33, "tensor": [[3.29, -0.36, 0], [0.36, 3.29, 0], [0, 0, 3.42]]}, {"site": "Si", "mean": 3.32, "tensor": [[3.28, 0.7, 0], [-0.7, 3.28, 0], [0, 0, 3.41]]}, {"site": "O", "mean": -1.66, "tensor": [[-1.1, -0.01, 0.04], [0.15, -2.18, -0.88], [0.11, -0.87, -1.71]]}], "infrared_active_frequencies_cm-1": [153, 321, 368, 427, 633, 663, 976, 996], "permittivity_that_each_adds": [0.2, 0.45, 0.47, 0.08, 0.0, 0.15, 0.22, 0.37], "other_optical_frequencies_cm-1": [327, 395, 1031], "highest_polar_longitudinal_frequency_cm-1": 1116}, "ground_state": {"method": "r²SCAN", "program": "dft", "energy_above_hull_meV_per_atom": 50, "magnetic_order": "none"}, "notes_on_the_results": {"notes": ["Of the 1.94 that the ions add to the mean permittivity, 0.47 comes from the vibration at 368 cm⁻¹ (kinetic energy 48% O, 33% Ge and 19% Si), 0.45 from that at 321 cm⁻¹ (65% O and 34% Ge) and 0.37 from that at 996 cm⁻¹ (75% O and 24% Si). The lowest vibration that adds 0.1 or more is at 153 cm⁻¹ (96% O), and adds 0.20. The polar vibrations' mean frequency, weighted by what each adds and taken over inverse squares, is 329 cm⁻¹.", "The lowest optical vibration's kinetic energy is 96% O, and the highest one's 100% O."]}, "run_times": {"this_property": ["r²SCAN DFPT Γ-point phonons, permittivity and Born charges with their ground state (6 atoms, 5×5×5 k-mesh, further k-points of its own for the field's response): 17 s on 4 vCPUs (Intel Xeon 6975P-C)."]}}